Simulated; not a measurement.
{"material": "amorphous SiO₂/largely crystalline HfO₂ with an oxide layer of 75% Ti and 25% Pm", "family": "dipole layers between amorphous silica and largely crystalline hafnia", "design": {"dopant": "Ti", "codopant": "Pm", "share": 25}, "added_cations_1e14_per_cm2": {"Pm": 1.81, "Ti": 5.44}, "method": "Learned potentials made this structure. NEP89 quenched the two films, and PET-MAD relaxed them, and then, with every mass set to 25 u, melted the middle of the stack at 5000 K, held it at 3200 K for 4.5 ps, cooled it to 1400 K in 9 ps and then to 100 K, and relaxed it. r²SCAN in our DFT code at 500 eV (PAW, Γ point, dipole correction) then relaxed it for up to 12 steps, towards 0.12 eV/Å. Atoms tagged 0 stayed where the potentials put them, and those tagged 2 moved as one body. The undoped stacks' and crystalline oxides' values were calculated beforehand in our DFT code, with the same PAW files. A threshold shift is the vacuum step of a blank, which is the same stack with a layer of HfO₂, less this stack's. The learned potential is poor for open 4f shells, so it melted La in place of Pm, and only the DFT relaxation tells the two apart. There Pm is trivalent, with its 4f electrons held in the core, so their levels are left out of the gap.", "check_against_measurements": "This method missed its check: for six elements, differences between mean shifts were 0.32 V off, where 0.25 was allowed and predicting no change gives 0.44. That supports a large change's direction, and not its size. The other quantities are unchecked. No measured shift was compared for Pm. Measured with Ti alone, in other stacks: about +0.25 V for 1 nm of its oxide (Maeng et al., Applied Physics Letters 96, 082905, 2010).", "limits": "There is no silicon channel, gate metal or fixed charge, and the layer was put at the interface by hand. The potentials have no explicit long-range electrostatics. PET-MAD's energies favour large dipoles more than r²SCAN's do, so it probably exaggerates differences between layers. The slab's free faces can set its gap. The melt's height is fixed by an assumed volume for each oxide, which the added thickness mostly repeats.", "note": "This is one small glass. Its step scatters from glass to glass by 0.6 to 1.2 V, depending on the layer, so only the mean of many is a prediction. A state's shares are as our DFT code divides it among the atoms, and another division would give other shares.", "caution": "Some of these results are doubtful; see the notes after them.", "zero_of_the_shifts": "The blank only adds HfO₂ to HfO₂, which should shift nothing, yet its vacuum step lies 0.26 ± 0.05 V from that of the stack with no layer, for an unknown cause. So the zero of these shifts is unsure by about that much, and those from the blank were mostly more negative than the measured ones. This layer's mean shift is negative from the blank and positive from the stack with no layer, so the calculation doesn't show which way it moves a threshold.", "threshold_shift_of_all_cells_V": {"mean": -0.133, "standard_error": 0.073, "cells": 127, "mean_from_the_stack_with_no_layer": 0.135}, "r2SCAN": {"vacuum_step_hafnia_less_silica_eV": -0.929, "slab_gap_eV": 3.158, "highest_filled_state_shares": {"O": 0.93, "Si": 0.0, "Hf": 0.05, "Ti": 0.01, "Pm": 0.0}, "lowest_empty_state_shares": {"O": 0.19, "Si": 0.01, "Hf": 0.01, "Ti": 0.79, "Pm": 0.0}, "threshold_shift_V": -0.493, "largest_force_left_eV_per_angstrom": 0.1, "dopants": {"Pm": {"effective_coordination_number": 5.49, "oxygen_bond_angstrom": 2.372, "share_of_its_oxygens_on_Si": 0.18, "share_of_its_oxygens_on_Hf": 0.64}, "Ti": {"effective_coordination_number": 4.47, "oxygen_bond_angstrom": 1.89, "share_of_its_oxygens_on_Si": 0.27, "share_of_its_oxygens_on_Hf": 0.5}}, "Si_O_Si_bridges": 44, "oxygens_on_one_Si": 8, "O_O_bonds": 0}, "structure_from_the_learned_potentials": {"cell_angstrom": [10.5, 10.5, 29.0], "elements": "O O Si O O O O O O Si Si O Si Si Si O O O Si O O O Si O O O Si Si O O Si O O O Si O Si O O Si O O O O O Si O Si O Si Si O O Si Si Si O O O O O Si O O O O Si Si O O O O Hf Hf O Hf O O Hf O Hf O O Hf Hf O Hf O Hf O O O O O O Hf O O O O O Hf O Hf O O Hf Hf O O Hf O O O O O O O O O Hf O O O O Hf O O Hf Hf Hf O O Hf O Hf Hf O O O O O Hf O Ti O O Ti Ti O O O Pm Ti O O O O O O Pm O O Ti O Ti O", "tags": "10000100011111010100010000011110100100011101110110011100100100010010101011121212111122212122221111112211112121212221212212112212111122222222112211111111111111111111111", "positions_angstrom": [[5.36, 4.601, 10.176], [2.27, 1.735, 8.407], [4.449, 5.534, 6.209], [8.019, 7.15, 5.217], [8.524, 3.012, 6.441], [0.037, 4.829, 10.533], [5.318, 6.712, 5.468], [0.569, 9.319, 8.657], [6.514, 10.289, 7.707], [2.983, 0.766, 9.626], [0.536, 6.694, 12.564], [5.655, 8.422, 9.582], [1.043, 1.719, 11.74], [4.174, 8.536, 13.706], [6.81, 8.898, 8.524], [4.077, 4.813, 12.396], [5.598, 1.404, 5.844], [8.317, 9.048, 9.158], [6.651, 0.181, 6.109], [6.735, 7.722, 7.414], [9.37, 0.597, 7.86], [5.171, 0.849, 13.184], [8.494, 4.187, 7.554], [1.124, 5.967, 8.332], [9.398, 8.479, 6.908], [2.342, 7.92, 7.186], [1.857, 1.486, 6.819], [9.681, 3.537, 10.165], [4.431, 1.088, 10.417], [1.504, 5.327, 12.891], [7.594, 3.32, 12.147], [7.057, 4.287, 8.254], [5.853, 6.896, 11.675], [2.818, 5.676, 6.115], [5.484, 4.293, 8.599], [2.098, 2.956, 12.052], [4.62, 2.615, 6.342], [8.17, 0.663, 5.672], [8.886, 5.684, 7.138], [5.438, 8.474, 11.193], [4.403, 3.397, 17.904], [2.661, 4.437, 15.396], [1.88, 10.378, 6.587], [4.044, 8.713, 12.032], [10.371, 2.21, 10.728], [1.133, 5.839, 9.949], [4.791, 5.529, 7.804], [2.562, 4.5, 11.937], [6.299, 9.878, 11.44], [1.972, 9.331, 7.82], [1.638, 6.504, 6.866], [8.224, 3.793, 10.745], [0.309, 1.143, 13.07], [5.445, 5.268, 11.648], [9.27, 1.555, 6.537], [6.573, 7.714, 5.795], [0.798, 7.09, 10.978], [0.367, 1.914, 6.26], [4.869, 4.063, 5.609], [6.745, 2.011, 11.638], [4.868, 2.918, 7.943], [9.285, 6.987, 6.255], [3.149, 9.836, 8.812], [6.611, 4.579, 12.556], [9.59, 3.572, 8.582], [6.321, 9.27, 5.322], [5.574, 0.872, 11.614], [9.541, 9.507, 8.164], [1.925, 0.674, 10.86], [3.066, 2.214, 6.022], [2.524, 5.145, 10.43], [0.346, 6.641, 5.864], [4.858, 4.57, 19.547], [8.124, 9.79, 19.699], [10.12, 5.67, 20.109], [3.111, 0.77, 22.246], [3.104, 5.778, 20.099], [8.361, 9.861, 21.767], [3.001, 7.18, 18.441], [6.61, 7.456, 23.781], [8.702, 9.436, 16.448], [10.204, 3.065, 19.81], [10.047, 0.265, 19.993], [4.784, 9.89, 19.576], [10.111, 6.017, 22.257], [3.107, 4.643, 23.731], [8.364, 3.352, 23.354], [3.028, 3.223, 19.91], [4.862, 8.604, 23.352], [4.047, 9.058, 17.651], [1.362, 7.133, 21.965], [4.86, 1.888, 21.961], [4.862, 7.135, 21.963], [3.109, 9.894, 23.714], [8.058, 5.118, 15.172], [6.877, 7.021, 18.279], [1.446, 5.701, 18.167], [1.482, 0.676, 18.275], [5.734, 0.237, 15.948], [8.491, 5.755, 18.03], [10.11, 7.455, 23.78], [3.111, 6.016, 22.258], [2.37, 7.384, 16.564], [1.506, 9.784, 19.699], [4.929, 6.232, 18.211], [1.373, 3.09, 17.783], [6.61, 6.02, 22.254], [10.3, 6.839, 17.665], [10.115, 2.203, 23.774], [6.393, 8.605, 19.416], [8.361, 8.607, 23.352], [7.181, 7.892, 16.455], [8.366, 4.612, 21.774], [1.365, 1.887, 21.955], [1.357, 9.859, 21.767], [3.481, 9.586, 14.756], [6.613, 9.899, 23.724], [0.995, 8.142, 18.76], [4.866, 9.86, 21.768], [10.116, 4.645, 23.732], [1.302, 4.424, 19.678], [3.111, 2.2, 23.781], [6.557, 0.518, 20.137], [9.926, 0.755, 16.05], [4.857, 4.609, 21.775], [4.86, 3.352, 23.356], [8.772, 8.288, 18.499], [6.612, 4.646, 23.726], [2.133, 6.418, 14.964], [8.453, 4.359, 19.547], [10.104, 1.678, 18.28], [6.588, 3.426, 19.417], [8.36, 7.136, 21.963], [10.113, 0.768, 22.248], [6.611, 2.206, 23.777], [1.361, 8.603, 23.352], [6.611, 0.77, 22.249], [3.114, 7.453, 23.783], [10.11, 9.897, 23.722], [8.362, 1.887, 21.961], [8.12, 9.497, 14.502], [3.136, 0.631, 20.134], [1.364, 3.352, 23.353], [1.361, 4.608, 21.772], [3.124, 2.03, 18.517], [3.223, 8.577, 19.953], [9.551, 6.18, 13.08], [9.595, 4.779, 14.513], [6.516, 0.121, 14.308], [8.326, 0.392, 17.998], [0.165, 5.716, 15.688], [4.634, 0.894, 18.163], [6.534, 2.251, 17.4], [1.846, 3.029, 15.975], [8.813, 3.216, 13.23], [5.781, 8.786, 13.907], [0.126, 3.086, 15.072], [1.152, 7.676, 13.647], [2.975, 1.557, 16.244], [7.692, 1.498, 14.699], [7.42, 7.177, 14.217], [3.879, 7.02, 14.122], [10.116, 8.208, 16.239], [3.943, 10.369, 16.357], [8.678, 3.052, 17.847], [9.604, 1.617, 14.452], [6.73, 5.827, 20.077]]}, "structure_after_r2SCAN": {"cell_angstrom": [10.5, 10.5, 29.0], "elements": "O O Si O O O O O O Si Si O Si Si Si O O O Si O O O Si O O O Si Si O O Si O O O Si O Si O O Si O O O O O Si O Si O Si Si O O Si Si Si O O O O O Si O O O O Si Si O O O O Hf Hf O Hf O O Hf O Hf O O Hf Hf O Hf O Hf O O O O O O Hf O O O O O Hf O Hf O O Hf Hf O O Hf O O O O O O O O O Hf O O O O Hf O O Hf Hf Hf O O Hf O Hf Hf O O O O O Hf O Ti O O Ti Ti O O O Pm Ti O O O O O O Pm O O Ti O Ti O", "tags": "10000100011111010100010000011110100100011101110110011100100100010010101011121212111122212122221111112211112121212221212212112212111122222222112211111111111111111111111", "positions_angstrom": [[5.315, 4.584, 10.169], [2.27, 1.735, 8.407], [4.449, 5.534, 6.209], [8.019, 7.15, 5.217], [8.524, 3.012, 6.441], [-0.046, 4.915, 10.519], [5.318, 6.712, 5.468], [0.569, 9.319, 8.657], [6.514, 10.289, 7.707], [2.966, 0.769, 9.608], [0.49, 6.776, 12.46], [5.648, 8.403, 9.549], [1.031, 1.73, 11.713], [4.112, 8.542, 13.561], [6.81, 8.898, 8.524], [4.016, 4.842, 12.374], [5.598, 1.404, 5.844], [8.317, 9.046, 9.157], [6.651, 0.181, 6.109], [6.735, 7.722, 7.414], [9.37, 0.597, 7.86], [5.115, 0.893, 13.079], [8.494, 4.187, 7.554], [1.124, 5.967, 8.332], [9.398, 8.479, 6.908], [2.342, 7.92, 7.186], [1.857, 1.486, 6.819], [9.654, 3.587, 10.164], [4.41, 1.133, 10.345], [1.408, 5.366, 12.801], [7.537, 3.34, 12.074], [7.057, 4.287, 8.254], [5.83, 6.9, 11.646], [2.818, 5.676, 6.115], [5.484, 4.293, 8.599], [2.071, 2.961, 12.086], [4.62, 2.615, 6.342], [8.17, 0.663, 5.672], [8.886, 5.684, 7.138], [5.409, 8.486, 11.148], [4.398, 3.391, 17.66], [2.647, 4.468, 15.182], [1.88, 10.378, 6.587], [3.974, 8.714, 11.888], [10.378, 2.277, 10.713], [1.11, 5.853, 9.931], [4.791, 5.529, 7.804], [2.507, 4.506, 11.922], [6.263, 9.907, 11.359], [1.972, 9.331, 7.82], [1.638, 6.504, 6.866], [8.177, 3.839, 10.69], [0.278, 1.122, 13.005], [5.387, 5.279, 11.628], [9.27, 1.555, 6.537], [6.573, 7.714, 5.795], [0.815, 7.154, 10.888], [0.367, 1.914, 6.26], [4.869, 4.063, 5.609], [6.725, 2.024, 11.542], [4.868, 2.918, 7.943], [9.285, 6.987, 6.255], [3.149, 9.836, 8.812], [6.548, 4.573, 12.518], [9.59, 3.572, 8.582], [6.321, 9.27, 5.322], [5.542, 0.9, 11.525], [9.541, 9.507, 8.164], [1.911, 0.685, 10.838], [3.066, 2.214, 6.022], [2.466, 5.091, 10.396], [0.346, 6.641, 5.864], [4.799, 4.616, 19.266], [8.04, 9.833, 19.427], [10.058, 5.755, 19.784], [3.042, 0.847, 21.955], [3.042, 5.833, 19.828], [8.292, 9.939, 21.476], [2.939, 7.24, 18.214], [6.54, 7.534, 23.489], [8.642, 9.442, 16.218], [10.14, 3.133, 19.528], [9.969, 0.33, 19.696], [4.714, 9.923, 19.318], [10.041, 6.094, 21.966], [3.038, 4.72, 23.44], [8.295, 3.43, 23.062], [2.969, 3.286, 19.642], [4.793, 8.682, 23.06], [4.023, 9.075, 17.418], [1.293, 7.211, 21.674], [4.79, 1.965, 21.669], [4.792, 7.213, 21.671], [3.039, 9.971, 23.423], [8.0, 5.241, 14.954], [6.792, 7.064, 18.011], [1.413, 5.742, 17.894], [1.424, 0.722, 17.992], [5.7, 0.23, 15.784], [8.398, 5.788, 17.755], [10.04, 7.533, 23.489], [3.042, 6.094, 21.966], [2.293, 7.511, 16.362], [1.432, 9.846, 19.425], [4.852, 6.266, 17.936], [1.335, 3.141, 17.536], [6.541, 6.097, 21.963], [10.228, 6.866, 17.486], [10.045, 2.28, 23.482], [6.32, 8.653, 19.153], [8.292, 8.684, 23.061], [7.12, 7.921, 16.186], [8.297, 4.689, 21.483], [1.296, 1.964, 21.664], [1.287, 9.936, 21.476], [3.421, 9.63, 14.554], [6.544, 9.976, 23.432], [0.918, 8.183, 18.551], [4.797, 9.937, 21.477], [10.046, 4.723, 23.44], [1.242, 4.471, 19.4], [3.042, 2.277, 23.489], [6.487, 0.598, 19.82], [9.913, 0.778, 15.892], [4.787, 4.687, 21.483], [4.791, 3.43, 23.064], [8.688, 8.317, 18.258], [6.542, 4.723, 23.434], [2.075, 6.453, 14.837], [8.383, 4.399, 19.264], [10.031, 1.715, 18.009], [6.528, 3.47, 19.205], [8.29, 7.213, 21.672], [10.044, 0.845, 21.956], [6.542, 2.283, 23.485], [1.292, 8.68, 23.06], [6.542, 0.848, 21.957], [3.044, 7.531, 23.492], [10.041, 9.974, 23.431], [8.293, 1.964, 21.669], [8.094, 9.498, 14.263], [3.067, 0.701, 19.853], [1.294, 3.429, 23.062], [1.292, 4.685, 21.481], [3.064, 2.076, 18.264], [3.144, 8.642, 19.709], [9.485, 6.307, 12.94], [9.535, 4.85, 14.348], [6.473, 0.128, 14.154], [8.221, 0.414, 17.725], [0.118, 5.741, 15.529], [4.545, 0.908, 17.908], [6.473, 2.155, 17.34], [1.807, 3.067, 15.736], [8.769, 3.241, 13.129], [5.725, 8.784, 13.722], [0.061, 3.134, 14.913], [1.136, 7.745, 13.529], [2.935, 1.605, 16.006], [7.652, 1.494, 14.581], [7.413, 7.258, 14.008], [3.822, 7.033, 13.987], [10.043, 8.212, 16.029], [3.881, 10.402, 16.151], [8.58, 3.062, 17.591], [9.55, 1.653, 14.328], [6.652, 5.882, 19.79]]}, "notes_on_the_results": {"known_limit": "Where our DFT code holds a lanthanide's 4f shell in the core, it uses pslibrary's PAW files with an added f projector. That projector was set by agreement with VASP, so a repeat in VASP isn't wholly independent. "}, "run_times": ["melt and quench of 2 cells with the learned potential PET-MAD, 64 runs (167 atoms): 2,032 to 8,424 s each on 4 vCPUs (AMD EPYC, Intel Xeon).", "r²SCAN relaxation in our DFT code, 128 runs (167 atoms): 123 to 1,285 s each on 16 vCPUs (AMD EPYC, Intel Xeon).", "HSE06 single point in our DFT code, 4 runs (167 atoms): 502 to 1,219 s each on 16 vCPUs (AMD EPYC, Intel Xeon)."]}